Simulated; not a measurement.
{"formula": "W7Mo", "space_group": "Im-3m", "property": "core-level shift in X-ray photoemission", "of": {"line": "W 4f", "reference": "tungsten, in space group 229"}, "method": {"name": "r²SCAN without spin–orbit coupling, with a core electron lifted to the Fermi level on one atom in a supercell of 32 atoms, and the valence electrons relaxed (ΔSCF). Our own script subtracts the reference crystal's result", "program": "VASP 6.6.1", "known_error": "In our tests on 43 lines of metals it missed the measured shifts by 0.3 eV on average, and Pd's and Pt's in intermetallics were about 0.6 too high."}, "notes": ["The sites of W are numbered as the structure lists them, and a value without a site is the mean over its atoms.", "A positive shift is a higher binding energy than the reference's. The initial-state part is from the level's depth in the ground state, and the screening part is positive where the hole is screened less well than in the reference. Satellites, vibrations and surfaces are left out.", "The level's depth is from the crystal's own cell, and the screening part from two runs of the supercell with the same settings, with the hole and without. There the hole's atom is a species of its own, and the others may have softer PAW files.", "The reference was calculated at its measured structure."], "structure": {"cell": {"a": 6.336}, "sites": [["W", "6b", 0, 0.5, 0.5], ["W", "8c", 0.25, 0.25, 0.25], ["Mo", "2a", 0, 0, 0]], "relaxed_in": "r²SCAN", "starting_structure": "an ordered model of a disordered alloy, made by putting other elements into a structure from the Materials Project or the Crystallography Open Database and relaxing it with the learned potential PET-OMat"}, "values": {"binding_energy_from_the_fermi_level_eV": 31.33, "binding_energy_shift_eV": -0.07, "initial_state_part_eV": -0.05, "screening_part_eV": -0.02, "binding_energy_from_the_fermi_level_by_site_eV": {"W1": 31.3, "W2": 31.35}, "binding_energy_shift_by_site_eV": {"W1": -0.1, "W2": -0.05}, "initial_state_part_by_site_eV": {"W1": -0.09, "W2": -0.02}, "screening_part_by_site_eV": {"W1": -0.01, "W2": -0.03}, "counted_from": "the Fermi level", "reference_counted_from": "the Fermi level"}, "ground_state": {"method": "r²SCAN", "program": "our DFT code", "energy_above_hull_meV_per_atom": 8, "magnetic_order": "none"}, "notes_on_the_results": {"notes": ["The remaining notes are on the crystal's structure and ground state.", "The crystal lies 8 meV per atom above another structure of this formula, one from Alexandria in space group R-3m."]}, "run_times": {"this_property": ["VASP, r²SCAN ground state with its core levels, 2 runs: 26 s (1 atom, 24×24×24 k-mesh) and 87 s (8 atoms, 9×9×9 k-mesh) on 16 vCPUs (AMD EPYC).", "VASP, r²SCAN ΔSCF core-level binding energy from a ground state and a core-hole run, 3 runs (4×4×4 k-mesh): from 5.2 min (27 atoms) to 10 min (32 atoms) on 16 vCPUs, summing to 21 min.", "Together these used 6.1 vCPU-hours.", "Its runs, timed or not, include those on its reference."]}}